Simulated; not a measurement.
{"formula": "SmTbO2Te", "space_group": "I4mm", "property": "band gap", "method": {"name": "HSE06, without phonons or spin–orbit coupling, but for the values that name the coupling", "program": "our DFT code", "known_error": "In our tests on six semiconductors with 4f electrons in the core, HSE06's gap was narrower than the measured one, mostly an edge of absorption, by 0.35 eV on average and by up to 0.6."}, "notes": ["HSE06's band edges were sought on its k-mesh, at points where the ground state's bands lie at or near their edges, and where its own levels pointed to a narrower gap. So a place that symmetry doesn't fix is usually taken from those bands, and is only rough.", "Real 4f levels can lie within the gap, and absorb light below it.", "Coordinates of k are in the reciprocal axes of the conventional cell.", "The remaining notes are on the crystal's structure and ground state.", "Sm and Tb are calculated as trivalent, with their 4f electrons held in the core, so those moments and levels are left out. Their PAW files are pslibrary's, regenerated with an added f projector that was set by agreement with VASP.", "The ground state's values with spin–orbit coupling are our DFT code's without it, plus the changes that VASP finds in r²SCAN, since our DFT code can't add it with our PAW files that hold 4f electrons in the core."], "structure": {"cell": {"a": 3.967, "c": 12.631}, "sites": [["Sm", "2a", 0, 0, 0], ["Tb", "2a", 0, 0, 0.3233], ["O", "4b", 0, 0.5, 0.4079], ["Te", "2a", 0, 0, 0.661]], "relaxed_in": "r²SCAN", "starting_structure": "a calculated one from the Open Quantum Materials Database"}, "values": {"band_gap_eV": 1.93, "gap_type": "indirect", "valence_top_at": "near k = (0.41, 0, 0)", "conduction_bottom_at": "zone-boundary point k = (0.5, 0.5, 0)", "least_direct_gap_eV": 2.97, "least_direct_gap_at": "zone-boundary point k = (0, 0, 1)", "band_gap_with_spin_orbit_eV": 1.89, "least_direct_gap_with_spin_orbit_eV": 2.69}, "ground_state": {"method": "r²SCAN", "program": "our DFT code", "energy_above_hull_meV_per_atom": 2, "band_gap_eV": 1.68, "band_gap_with_spin_orbit_eV": 1.64, "magnetic_order_without_4f_moments": "none"}, "notes_on_the_results": {"notes": ["The gap with spin–orbit coupling is HSE06's, less the 0.04 eV that the coupling takes from the gap in VASP's r²SCAN on this structure. That is only an estimate. The least direct gap with it is estimated in the same way. The coupling can't be added in our DFT code, since our PAW files with 4f electrons in the core are only scalar-relativistic.", "The remaining notes are on the crystal's structure and ground state.", "Sm's empty 4f level may really lie below the conduction band, and narrow the gap. Tb's filled 4f level can really lie above the anions' bands, and narrow the gap greatly. Tb₂O₃'s measured optical gap is 3.8 eV (quoted by Gillen et al., arXiv:1208.0503), while in our test HSE06 gave 5.1 with Tb's 4f shell frozen."]}, "run_times": {"this_property": ["Our DFT code, HSE06 single point with band energies (5 atoms, 147 k-points, bands at 5 k-points): 99 s on 16 vCPUs (Intel Xeon)."]}}